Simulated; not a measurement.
{"formula": "MnNi14Al", "space_group": "P4/mmm", "property": "magnetic ground state among collinear orders", "method": {"name": "r²SCAN", "program": "dft", "known_error": "On metals of V to Ni other than oxides and halides in our tests, it told rightly whether a magnet has a net moment or is an antiferromagnet in 82 of 96, made strong magnets' net moments 14% too large on average, and gave moments to 13 of 22 that have no magnetic order. Its competing phases and elements may have used any of our builds. Put on one zero, their energies agreed within 0.13 meV per atom in nine of ten, but about one magnetic run in fifty ended in another state."}, "notes": ["The moments are spins alone, and a site's is that within a sphere whose radius is about 0.4 of its atom's shortest bond.", "A label such as Ni1 counts that element's sites, in the structure's order.", "Moments that are too large can reverse the polarisation's sign, as they do in iron.", "In our tests r²SCAN made most magnetic metals' net moments too large, a few by over half. A weak moment can be several times too large, and even a large one may not be real."], "caution": "Some of these results are doubtful; see the notes after them.", "values": {"magnetic_order": "ferromagnetic", "kind_of_order_is_decided_in_this_method": true, "net_moment_μB_per_formula_unit": 12.37, "magnetisation_T": 0.83, "site_moments_μB": {"Mn": 3.51, "Ni1": 0.84, "Ni2": 0.76, "Ni3": 0.77, "Ni4": 0.59, "Ni5": 0.68, "Al": -0.04}, "spin_polarisation_at_fermi_level_percent": -70, "list_of_orders": [{"order": "parallel spins", "energy_meV_per_magnetic_atom": 0}, {"order": "spins opposed in none of the Mn–Mn pairs at 4.96 Å and half at 7.03 Å", "energy_meV_per_magnetic_atom": 18.7}, {"order": "parallel spins on Mn with Ni1, Ni2, Ni3, Ni4 and Ni5 opposed", "energy_meV_per_magnetic_atom": 34}, {"order": "spins opposed in none of the Mn–Mn pairs at 4.96 Å and all at 7.03 Å", "energy_meV_per_magnetic_atom": 36}, {"order": "spins opposed in all of the Mn–Mn pairs at 4.96 Å and none at 7.03 Å", "energy_meV_per_magnetic_atom": 71}]}, "structure": {"cell": {"a": 4.96, "c": 7.032}, "sites": [["Mn", "1a", 0, 0, 0], ["Ni", "1b", 0, 0, 0.5], ["Ni", "1d", 0.5, 0.5, 0.5], ["Ni", "2e", 0, 0.5, 0.5], ["Ni", "2f", 0, 0.5, 0], ["Ni", "8r", 0.2506, 0.2506, 0.2555], ["Al", "1c", 0.5, 0.5, 0]], "relaxed_in": "r²SCAN", "starting_structure": "a calculated one from the Alexandria database"}, "ground_state": {"method": "r²SCAN", "program": "dft", "energy_above_hull_meV_per_atom": 23}, "notes_on_the_results": {"notes": ["By their coarse meshes of k-points, the list's energies can be several meV off.", "The polarisation is averaged over about 0.1 eV, and is negative since it favours the minority spin.", "This is the lowest state found from eight collinear starts. The list's distances and energies, per Mn or Ni atom, are from rougher runs with fewer k-points, on the structure relaxed from parallel spins. With the two compared states relaxed and with the full k-points, the best other state (spins opposed in none of the pairs at 4.96 Å and all at 7.03 Å) lies 17.4 meV per Mn or Ni atom higher. The list leaves out further states, from +39 up."]}}